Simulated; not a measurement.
{"formula": "NiPt2Zn", "space_group": "Cmmm", "property": "relaxed structure and formation energy", "method": {"name": "r²SCAN", "program": "our DFT code", "known_error": "On magnetic metals in our tests, it missed measured formation enthalpies by 0.08 eV per atom and volumes by 2% on average. Its competing phases and elements may have used any of our builds. Put on one zero, their energies agreed within 0.13 meV per atom in nine of ten, but about one magnetic run in fifty ended in another state."}, "notes": ["A learned potential took the relaxation's first steps, and DFT finished it. No distortion of lower symmetry was looked for, except any that an order of spins or orbitals brings, so the crystal may be unstable against one.", "The values with spin–orbit coupling rest on a further run, with no atom moved and the spins started along c. All the others leave it out. In our tests on six compounds, our DFT code and VASP differed by 0.01 eV per atom on average in the coupling's effect on the formation energy.", "The hull is built from a list of measured and predicted phases of these elements, in the same method. Most of those were relaxed by a learned potential and then loosely by DFT, which in a few left the potential's cell as it was.", "In our tests the cohesive energies of 22 transition metals missed by 0.4 eV per atom on average, and a compound carries its elements' errors in proportion.", "The states at the Fermi level are averaged over about 0.1 eV.", "The formation energy is relative to ferromagnetic fcc Ni, fcc Pt and hcp Zn.", "Our list of phases has no other structure of this formula, so none was compared.", "r²SCAN can give a metal moments that are too large, or that the real one lacks, and can choose the wrong order."], "caution": "Some of these results are doubtful; see the notes after them.", "values": {"formation_energy_eV_per_atom": -0.376, "energy_above_hull_meV_per_atom": 6, "cohesive_energy_eV_per_atom": 4.75, "band_gap_eV": 0.0, "states_at_fermi_level_per_eV_per_atom": 0.56, "unenhanced_sommerfeld_coefficient_mJ_per_K2_per_mol_of_atoms": 1.32, "density_g_per_cm3": 15.7, "volume_Å3_per_atom": 13.59, "magnetic_order": "ferromagnetic", "kind_of_order_is_decided_in_this_method": false, "net_moment_μB_per_formula_unit": 1.12, "formation_energy_with_spin_orbit_eV_per_atom": -0.355, "band_gap_with_spin_orbit_eV": 0.0, "states_at_fermi_level_with_spin_orbit_per_eV_per_atom": 0.58, "dimensions_of_bonding": 3, "is_polar": false, "nearest_neighbours_Å": {"Ni–Pt": 2.64, "Pt–Zn": 2.64}, "neighbours": {"Ni": "8 Pt at 2.64 Å, 2 Zn at 2.78 Å and 2 Ni at 2.79 Å [cuboctahedron]", "Pt": "4 Ni at 2.64 Å, 4 Zn at 2.64 Å and 4 Pt (2 at 2.78 and 2 at 2.79 Å) [cuboctahedron]", "Zn": "8 Pt at 2.64 Å, 2 Ni at 2.78 Å and 2 Zn at 2.79 Å [cuboctahedron]"}, "lowest_mixture_of_other_formulas": [{"formula": "NiPt", "space_group": "P4/mmm", "share_of_atoms": 0.5, "formation_energy_eV_per_atom": -0.132, "structure_is_from": "the Materials Project"}, {"formula": "PtZn", "space_group": "P4/mmm", "share_of_atoms": 0.5, "formation_energy_eV_per_atom": -0.632, "structure_is_from": "the Materials Project"}], "energy_above_that_mixture_meV_per_atom": 6}, "structure": {"cell": {"a": 5.559, "b": 7.02, "c": 2.787}, "sites": [["Ni", "2a", 0, 0, 0], ["Pt", "4f", 0.25, 0.25, 0.5], ["Zn", "2b", 0.5, 0, 0]], "relaxed_in": "r²SCAN", "before_relaxation": {"source": "a calculated one from the Alexandria database", "space_group": "Cmmm", "cell": {"a": 5.612, "b": 7.131, "c": 2.799}, "sites": [["Ni", "2a", 0, 0, 0], ["Pt", "4f", 0.25, 0.25, 0.5], ["Zn", "2b", 0.5, 0, 0]]}}, "notes_on_the_results": {"notes": ["The relaxed crystal is itself among the listed phases, one from Alexandria.", "The magnetic order is undecided, since the lowest states are too close to rank with confidence."]}, "run_times": {"relaxation_and_ground_state": ["The learned potential PET-OMat, first guess at the structure, which DFT may not use (4 atoms): 13 s on 4 vCPUs (AMD EPYC).", "Our DFT code, r²SCAN single point, 12 runs: from 7 s (4 atoms, 168 k-points, spin-polarised) to 20 s (8 atoms, 432 k-points, spin-polarised, light settings) on 4 vCPUs (AMD EPYC), summing to 2.8 min.", "Our DFT code, r²SCAN single point, 7 runs (spin-polarised): from 11 s (8 atoms, 432 k-points, light settings) to 23 s (8 atoms, 2,000 k-points) on 16 vCPUs (AMD EPYC), summing to 1.9 min.", "Our DFT code, r²SCAN relaxation, 5 runs (spin-polarised, 5 steps): from 10 s (4 atoms, 686 k-points) to 40 s (8 atoms, 2,000 k-points) on 16 vCPUs (AMD EPYC), summing to 1.8 min.", "Our DFT code, r²SCAN single point with band energies (4 atoms, 4,000 k-points, bands at 611 k-points, spin-polarised): 24 s on 16 vCPUs (AMD EPYC).", "Our DFT code, r²SCAN single point with density of states (4 atoms, 2,662 k-points, spin-polarised): 21 s on 16 vCPUs (AMD EPYC).", "Our DFT code, r²SCAN+SOC single point with density of states (4 atoms, 2,662 k-points): 44 s on 16 vCPUs (AMD EPYC).", "Together these used 96 vCPU-minutes."]}}